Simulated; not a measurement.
{"formula": "SrGeTeO6", "space_group": "P312", "property": "point defect", "of": {"defect": "Cr on Te's site"}, "method": {"name": "DD-RSH-CAM supercell at one k-point, with the atoms held where r²SCAN left them after a search in PBEsol, and corrected for its size", "program": "VASP 6.6.1, with our DFT code for the band gap and the permittivities, and pydefect 0.10.1 for the correction", "known_error": "Only four levels of V to Ni in semiconductors were checked, which were 0.5 eV from measured ones on average and up to 1.2."}, "notes": ["Charges from +2 to −4 were calculated, in a supercell of 72 atoms whose images lie 10.2 Å apart. There, at one mean-value k-point, away from Γ, VASP relaxed 33 defect structures with PBEsol, and then, with r²SCAN, the best at each charge that the defect held. A relaxation stops, often at its first step in the second functional, once it is predicted to gain under 4 meV more in the first or 8 meV in the second, and that gain is counted. One that runs out of steps may have up to 50 meV left. The size correction (after Kumagai and Oba) uses a static permittivity of 6.9 to 10.1 by axis.", "An electron that might trap itself beside it wasn't sought. This Cr has no valence electron left to give once the defect's charge is 0, so at +2 the further holes are on the host's atoms. Only the nearest neighbours are listed, so longer bonds may be left out.", "In our tests on nine oxides of Zn, Cd or main-group metals, DD-RSH-CAM's gap was always wider than the measured one, by 0.7 eV on average. So this gap may be too wide, and levels may lie nearer one edge or both than is given.", "The remaining notes are on the crystal's structure and ground state.", "The gap in r²SCAN is typically 20 to 30% too narrow, by our tests."], "caution": "Some of these results are doubtful; see the notes after them.", "values": {"host_band_gap_eV": 7.18, "stable_charges": null, "transition_levels": [{"charges": "+2/+1", "above_valence_band_eV": null, "below_conduction_band_eV": null}, {"charges": "+1/-1", "above_valence_band_eV": null, "below_conduction_band_eV": null}, {"charges": "-1/-2", "above_valence_band_eV": null, "below_conduction_band_eV": null}, {"charges": "-2/-3", "above_valence_band_eV": null, "below_conduction_band_eV": null}, {"charges": "-3/-4", "above_valence_band_eV": null, "below_conduction_band_eV": null}]}, "structure": {"cell": {"a": 5.079, "c": 5.442}, "sites": [["Sr", "1a", 0, 0, 0], ["Ge", "1d", "1/3", "2/3", 0.5], ["Te", "1f", "2/3", "1/3", 0.5], ["O", "6l", 0.004, 0.3823, 0.6977]], "relaxed_in": "r²SCAN", "starting_structure": "a measured one from the Crystallography Open Database"}, "ground_state": {"method": "r²SCAN", "program": "our DFT code", "energy_above_hull_meV_per_atom": 0, "magnetic_order": "none"}, "notes_on_the_results": {"notes": ["VASP then ran DD-RSH-CAM on ten of the defect's structures and on the perfect cell, with the atoms held. Those are the states that were stable in r²SCAN or might become so, with any other spin that lay lowest in PBEsol but that neither of the two could hold, and the hybrid hasn't tested any other charge. The valence-band top is the perfect cell's highest level, moved by r²SCAN's step from its k-point to the true top, and the gap of 7.2 eV is DD-RSH-CAM's by our DFT code. These values leave out spin–orbit coupling, which hardly changes the ground state's gap. DD-RSH-CAM's share of exact exchange falls from 100% at short range to 31% at long range, which is the inverse of the crystal's electronic permittivity, and is half way between at 0.3 Å.", "At a charge of 0 it was run only without spin, between two states that have spin. So a lower state there may have been missed, and the level that skips it isn't settled.", "As the Fermi level rises through the gap, the defect's charge seems to go from +2 to +1, then −1, then −2, then −3, then −4. (+2/+1) isn't settled, and came out 0.85 eV above the valence-band top and 6.33 eV below the conduction-band bottom. (+1/−1) isn't settled, and came out 3.03 eV above the valence-band top and 4.15 eV below the conduction-band bottom. It takes more than one electron at once (negative U), and there the charge 0 lies 1.09 eV higher. (−1/−2) isn't settled, and came out 3.56 eV above the valence-band top and 3.62 eV below the conduction-band bottom. (−2/−3) isn't settled, and came out 5.57 eV above the valence-band top and 1.61 eV below the conduction-band bottom. (−3/−4) isn't settled, and came out 6.99 eV above the valence-band top and 0.19 eV below the conduction-band bottom.", "Counting from the valence-band top, the study from r²SCAN's energies, in HSE06's gap of 5.1 eV, has (+2/+1) at 0.47 eV; (+1/0) at 1.08 eV; (0/−1) at 2.60 eV; (−1/−2) at 3.98 eV. That puts (+2/+1) 4.66 eV, (+1/0) 4.05 eV, (0/−1) 2.53 eV and (−1/−2) 1.14 eV below HSE06's conduction-band bottom.", "At a charge of −1, with one unpaired electron and 72% of the atoms' spin on one Cr, it has 6 O at 1.87 Å, where Te had 6 O at 1.93 Å. At a charge of +1, with one unpaired electron and 75% of the atoms' spin on one Cr and two O, it has 6 O at 1.70 to 2.13 Å, where Te had 6 O at 1.93 Å, and lies 0.3 Å off the site. At a charge of −2, with two unpaired electrons and 91% of the atoms' spin on one Cr, it has 6 O at 1.87 to 1.97 Å, where Te had 6 O at 1.93 Å. At a charge of +2, it has 6 O at 1.70 to 1.94 Å, where Te had 6 O at 1.93 Å, and lies 0.4 Å off the site, and two O have formed a bond of 1.50 Å. At a charge of −3, with three unpaired electrons and 98% of the atoms' spin on one Cr, it has 6 O at 1.99 Å, where Te had 6 O at 1.93 Å.", "At a charge of +1, DD-RSH-CAM leaves a force of 4.0 eV/Å, net of any in the perfect cell, on an atom, so that state might gain up to some tenths of an eV by relaxing.", "At a charge of −2 at least one starting structure didn't settle, or rearranged the whole cell, and is left out. Where Cr has a partly filled d or f shell, its levels are less sure, since its structures and spins come from semilocal functionals, and a hybrid too can misplace such a shell. At a charge of −4 a state with two unpaired electrons lay lowest in PBEsol, but had some of its charge in a band. So the one that was kept, with four unpaired electrons, may be an excited state, and that charge more stable than it seems. At a charge of +1 the host's own atoms have taken moments in the hybrid, which the runs without spin lack. That can make it far too stable, so these levels and energies can't be trusted. That near the conduction-band bottom, and at so high a charge, (−3/−4) may not lie in the gap at all, given the error of the correction for the cell's size.", "These further numbers aren't settled. Another state at a charge of −4 isn't counted, since a carrier is held only weakly or loosely, and a distortion that wasn't calculated might trap it. If it is counted, then by DD-RSH-CAM's own states, at +2, +1, 0, −1, −2, −3 and −4, the uncounted state at a charge of −4 misses being stable by 0.83 eV. The energy of so spread an electron depends on the cell. At its one k-point, the perfect crystal's lowest empty level lies 0.51 eV above the conduction-band bottom, and the electron gains up to 0.55 eV by exchange with itself."]}, "run_times": {"this_property": ["Our DFT code, r²SCAN DFPT permittivity and Born charges with their ground state (9 atoms, 81 k-points, further k-points of its own for the field's response): 16 s on 4 vCPUs (AMD EPYC).", "Our DFT code, RPA@r²SCAN dielectric matrix at one q-point with its ground state (9 atoms, 2×2×2 k-mesh, 1,091 empty bands, 150 eV screening cutoff): 17 s on 16 vCPUs (AMD EPYC).", "Our DFT code, DD-RSH-CAM single point (9 atoms, 4×4×4 k-mesh): 19 s on 16 vCPUs (AMD EPYC).", "Our DFT code, DD-RSH-CAM's screened stand-in single point with band energies (9 atoms, 4×4×4 k-mesh, bands at 1 k-point): 30 s on 16 vCPUs (AMD EPYC).", "Our DFT code, r²SCAN single point (9 atoms, 81 k-points): 11 s on 4 vCPUs (AMD EPYC).", "Our DFT code, HSE06 single point with band energies (9 atoms, 4×4×4 k-mesh, bands at 1 k-point): 19 s on 16 vCPUs (AMD EPYC).", "Our DFT code, r²SCAN single point with band energies (9 atoms, 6×6×6 k-mesh, bands at 4 k-points): 11 s on 4 vCPUs (AMD EPYC).", "Our DFT code, r²SCAN DFPT Γ-point phonons, permittivity and Born charges with their ground state (9 atoms, 81 k-points, further k-points of its own for the field's response): 14 s on 16 vCPUs (AMD EPYC).", "pydefect, finite-size charge corrections, 46 runs: 1 to 4 s each on 4 vCPUs, summing to 2.1 min.", "Its runs, timed or not, include those on the perfect crystal, and the semilocal search for the defect's structures."]}}